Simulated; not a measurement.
{"title": "A matched pair for the selective deposition of Ru: Ru(tmm)(CO)₃, with SiMe₃(NMe₂) as the inhibitor, on CoSi₂(111) and on SiO₂", "precursor": "Ru(tmm)(CO)₃ [tricarbonyl(trimethylenemethane)ruthenium]", "inhibitor": "SiMe₃(NMe₂) [(dimethylamino)trimethylsilane]", "co-reactant": "H₂ [hydrogen]", "series": ["Selective deposition: Ru(tmm)(CO)₃ [tricarbonyl(trimethylenemethane)ruthenium], after SiMe₃(NMe₂) [(dimethylamino)trimethylsilane], on two surfaces. The first is each member in turn, and the second is amorphous SiO₂ with 4.1 OH per nm²"], "method": "Plane-wave PAW DFT, on periodic slabs. Learned potentials quenched any glass and proposed the poses and paths, and r²SCAN+rVV10 refined the lowest, so it gives the structures, bond lengths and charges. The other functionals' energies are single points on those structures, with hybrids only where the slab has a gap. A lower pose or path may exist, and only a few sorts of first reaction were searched. On a layer those were up to three sorts at what is left of the surface, and one attack on the inhibitor.", "known_errors": "Such calculations failed our test of whether they predict a measured selectivity. A kinetic rule, which we fixed beforehand, turned their energies into a call of growth on one surface, on the other, or with no selectivity. It was right for 22 of 50 published cases (44%), where always saying “no selectivity” is right for 25. Of the 25 selective cases it got 6 and had 3 backwards, and it called 9 of the other 25 selective. Where all the functionals agreed it was right for 19 of 38. On 24 further cases it got 11, as does that same guess. This tests the slabs, the energies and that rule together, and says nothing of any one energy's accuracy. The simpler comparisons of rates that are given here weren't tested themselves, and neither they nor the methods' agreement should be read as a forecast of whether or where a film grows. Each surface is one small, ideal patch, which is taken to stay as it is. A rate is that of the most reactive site that was found, however scarce, so a face with few such sites can seem as reactive as one with many. Steps, grain boundaries, dirt, later reactions, the precursor's decomposition in the gas and the growth of nuclei are left out, so a ratio of first steps' rates isn't a film's selectivity. This method's transition states missed our check against measurements: r²SCAN+rVV10 put 18 of 19, mostly of small molecules on silicon and metals, lower against the gas than experiments do, and was off by 0.38 eV on average (76% of their mean size, or 3.7 decades in a rate at 250 °C), and rev-vdW-DF2 by 0.30 eV (59%). A second check judged r²SCAN+rVV10's mean errors by pass marks that we fixed beforehand. Its measurements are mostly of small molecules, and its desorptions mostly of weakly bound ones, near 200 K. The 55 free-energy barriers to desorption from metals were 22% off, mostly too high, which passes, but is no better than guessing one value for all (rev-vdW-DF2 was 30% off, mostly too low, and misses). Without Au and Ag r²SCAN+rVV10's error is 32%, which would miss. The 31 on bare oxides and graphite were 18% off, which passes (rev-vdW-DF2 was 29% off, and misses). The 20 prefactors of desorption were 1.5 decades off, mostly too high, which only just passes, but is no better than guessing one value for all. The 16 free-energy barriers to a first reaction on metals were 26% off, mostly too low, which misses (rev-vdW-DF2 was 26% off, mostly too low, and misses). The 14 free-energy barriers to a layer's decomposition on metals were 51% off, mostly too high, which misses, and is no better than guessing one value for all (rev-vdW-DF2 was 50% off, and misses). The worst was four times too high, in a perfect layer that left its fragments no free site, and 3 more layers gave no value. The 10 chances that a precursor reacts at a collision were 4.2 decades off, too high in 8, which misses, and is no better than guessing one value for all (rev-vdW-DF2 was 4.0 decades off, too high in 8, and misses). About half of those references are our estimates from the dose that saturates a face, whereas the calculation is for its best site. The 12 chances that H₂ or CH₄ reacts at a collision with a metal were 1.6 decades off, too high in 12, which passes (rev-vdW-DF2 was 1.0 decades off, too high in 10, and passes). The 43 full layers' densities were 27% off, which misses. On metals the outcome was right for 42 of 43 molecules that react on heating, and 18 of 27 that leave whole, which misses. Another 5 of its slowest cases hadn't ended. No rate was checked for a precursor of Mo, Ru or Hf, on a native oxide, or for any precursor on a layer. The SiO₂ slab isn't in its lowest form. The values here count from the slab as it was prepared, unless they say otherwise.", "definitions": "Energies are electronic ones, in eV, with no zero-point term. A binding energy, a top and a reaction energy count from the surface and the molecule apart, and are negative where they lie lower. A reaction's top is its highest saddle, or what stands in for one, and its products may lie higher still. Its barrier is that top above the whole molecule's bound state, as it's given. No barrier was searched between that state and the gas or a path's start, so the desorption barrier is taken as the binding's size. A reaction's values are those of the site where its path was followed, and its product may lie lower at another. A table of the fastest reaction's rates takes each method's own fastest at each temperature. But on a layer each reaction's way in from the gas was followed too, and gives the top where it's the harder step. A layer's loss counts from the intact layer, with any co-reactant apart. It's that of one of the better-held molecules, so a weaker one may go sooner, and the last ones later. A method that has no value for it is given r²SCAN+rVV10's in the fates. Those and the uptakes are a freshly dosed layer's, before any co-reactant. A star marks what is bound to the surface, and ·H a molecule or ligand that has taken up a hydrogen.", "rates": {"about": "Rates are by transition-state theory, from each named method's energies on r²SCAN+rVV10's structures, with a value for each temperature. The spread is the range of the methods' logarithms. rev-vdW-DF2 and optB88-vdW are close kin, so their agreement shows little. Gases are ideal, with their translation, rigid rotation, symmetry number and spin. Calculated vibrations are r²SCAN+rVV10's harmonic ones, of the whole molecule and of the surface's light atoms that it engages. A small imaginary one counts as real, and any under 50 cm⁻¹ is raised to that. Estimated vibrations come from a rule of ours, which turns a gas's rigid motions into soft vibrations and is fitted to calculated ones, so their prefactors are only typical ones. On 919 calculated states, most of them outside that fit, it misses the free energy's thermal part by 12% on average (about 13-fold in a rate at 280 °C), and by far more with bulky ligands, so it's shifted to match a like calculated state where there is one. For a bulky precursor that is bonded or reacting on an insulator's layer, that shift instead comes from fits of ours to how tightly its structure is held, made on about 4,000 calculated states. With each face left out in turn, they miss those states' thermal part by 5% on average (about threefold in a rate at 250 °C). They're less sure in the most crowded states, and at a top that is no saddle. On a conductor's layer the same fits are used, and are less sure, since they were made on insulators. They're corrected there by half of their mean miss on the clean face, for that precursor or else for others. Every site is taken to cover 0.2 nm², to match the calculated one, to ignore its neighbours and to trap each molecule that strikes it while it's empty. Desorption follows from that by detailed balance. “At once” marks a constant over kT/h, about 10¹³ s⁻¹, where this theory fails and no spread is given. A reaction's rate is how fast an unreacted site is converted for good, if that were its only reaction. A product can fall back until its by-product leaves, or until a further step uses it up, which is assumed to take a second. Only the time that a site spends unreacted is counted, so a rate can exceed that step's. A layer's group that leaves as a molecule counts as lost only once it's in the gas. An H atom that splits off an arriving molecule on a metal is assumed not to return. The rate includes the wait for a molecule, so it can't exceed the collisions, and methods that all reach that limit may still differ on the barrier. Tunnelling, other conformers and a weakly bound molecule's free gliding are left out, so the spread isn't the whole error. These are single steps on an ideal face, and not rates of growth.", "celsius": [150, 250, 350], "pressures_Pa": {"precursor": 10, "inhibitor": 100, "co-reactant": 100}}, "surfaces": {"CoSi₂(111)": {"is": "bare CoSi₂(111), ending in a Si–Co–Si trilayer", "work_function_eV": {"r²SCAN+rVV10": 5.33}}, "SiO₂": {"is": "amorphous SiO₂ with 4.1 OH per nm²", "note": "This is one patch of 1.5 nm² of one glass, whose sites differ from each other and from other patches'. It has strained small rings, and hollows about 5 Å deep.", "its_form_here": "These are the values of another form of the surface, 0.02 eV below the prepared one in r²SCAN+rVV10, to which it relaxed once a molecule was taken off.", "slab's_band_edges_from_the_vacuum_eV": {"r²SCAN+rVV10": {"highest_filled": -7.92, "lowest_empty": -1.73}, "HSE06-D3(BJ)": {"highest_filled": -8.86, "lowest_empty": -1.55}}}}, "precursor_on_the_clean_surfaces": {"CoSi₂(111)": {"cell": "1.10 nm², 81 atoms before the gas, 3×3 k-points and 540 eV", "doubts": ["Some of these results are doubtful; see the notes after them."], "whole_molecule": {"held_by": "1 bond between its Ru and the face's Si, 2 bonds between its C and the face's Si and 2 bonds between its C and the face's Co", "shortest_distances_Å": {"its Ru to the face's Si": 2.25, "its C to the face's Si": 1.94, "its C to the face's Co": 1.95}, "its_most_stretched_bond": "Ru–C, by 43%", "bader_charge_of_the_bound_molecule_e": -1.92, "binding_energy_eV": {"r²SCAN+rVV10": -3.16, "rev-vdW-DF2": -2.51, "optB88-vdW": -2.35, "spread": "0.81 eV (26%)"}, "vibrations": "calculated"}, "fastest_reaction_by_r²SCAN+rVV10_at_250_C": {"equation": "Ru(tmm)(CO)₃ → Ru(tmm)(CO)₂* + CO*, with further changes of bonds", "doubts": ["Its top is the highest structure on the lowest way through all that DFT's search calculated, and may be no true saddle.", "Some of these results are doubtful; see the notes after them."], "sort": "scission of its Ru–CO bond", "lengths_at_its_top_Å": {"Ru–C, parting": 2.31}, "bader_charge_of_the_gas's_atoms_at_its_end_e": -1.65, "reaction_energy_eV": {"r²SCAN+rVV10": -3.14, "rev-vdW-DF2": -2.47, "optB88-vdW": -2.37, "spread": "0.77 eV (25%)"}, "vibrations": "calculated", "log10_prefactor_per_second_at_250_C": 13.0, "notes_on_the_results": {"doubts": ["An approximate top stands in for its transition state, so its rate is rough. By r²SCAN+rVV10 at 250 °C its product mostly falls back, so its rate rests on the assumed further step, and would be higher if that is quicker, as when its parts move apart on the metal or one of them desorbs.", "Bonds other than its own changed too, and the energies include that."]}}, "notes_on_the_results": {"doubts": ["The face has rearranged under the bound molecule, in that 3 of its Si–Si bonds parted. The binding includes that, and no barrier to it was searched for.", "The bound molecule has a bond far longer than in the gas (Ru–C, by 43%), so it's only loosely called whole. Its binding, and the barriers that count from it, are those of a molecule that has already opened or partly come apart.", "The search for poses also met a reacted state (Ru(tmm)(CO)₃ → RuC₂O₂* + C₄H₆* + CO*) at about -4.0 eV in r²SCAN+rVV10, below the bound molecule and every product on the surface that is given. No path to it is given, so the molecule may be held more firmly than these values and rates suggest."]}}, "SiO₂": {"whole_molecule": {"held_by": "1 hydrogen bond between its O and the face's H", "shortest_distances_Å": {"its O to the face's H": 2.04}, "bader_charge_of_the_bound_molecule_e": 0.04, "binding_energy_eV": {"r²SCAN+rVV10": -0.86, "rev-vdW-DF2": -0.73, "optB88-vdW": -1.06, "HSE06-D3(BJ)": -0.93, "ωB97M-V": -0.89, "spread": "0.33 eV (38%)"}, "vibrations": "calculated", "desorption": {"log10_prefactor_per_second_at_250_C": 17.6, "log10_rate_constant_per_second": {"r²SCAN+rVV10": [8.8, 10.5, 11.6], "rev-vdW-DF2": [10.3, 11.7, 12.7], "optB88-vdW": [6.3, 8.5, 9.9], "HSE06-D3(BJ)": [7.9, 9.8, 11.0], "ωB97M-V": [8.4, 10.2, 11.4], "spread": [4.0, 3.2, 2.8]}}}, "fastest_reaction_by_r²SCAN+rVV10_at_250_C": {"equation": "O–H* + Ru(tmm)(CO)₃ → O–Ru(CO)₃(tmm·H)*", "doubts": ["Some of these results are doubtful; see the notes after them."], "sort": "addition of the face's O–H to its tmm ligand and its Ru", "lengths_at_its_top_Å": {"O–H, parting": 1.51, "H–C, forming": 1.3, "Ru–O, forming": 3.41}, "bader_charge_of_the_gas's_atoms_at_its_end_e": 0.73, "reaction_energy_eV": {"r²SCAN+rVV10": -1.23, "rev-vdW-DF2": -1.05, "optB88-vdW": -1.39, "HSE06-D3(BJ)": -1.19, "ωB97M-V": -1.33, "spread": "0.34 eV (28%)"}, "vibrations": "calculated", "log10_prefactor_per_second_at_250_C": 12.0, "notes_on_the_results": {"doubts": ["By r²SCAN+rVV10 at 250 °C its product mostly falls back, so its rate rests on the assumed further step, and would be higher if that is quicker.", "Its reaction energy is that of a lower form of the product, to which no way was calculated."]}}, "other_reactions": [{"equation": "Ru(tmm)(CO)₃ → Ru(tmm)(CO)₂* + CO", "doubts": ["Some of these results are doubtful; see the notes after them."], "r²SCAN+rVV10": {"reaction_energy_with_the_by_product_in_the_gas_eV": 0.93}, "notes_on_the_results": {"doubts": ["Its saddle is very loose, or another motion's."]}}]}}, "inhibitor_on_the_clean_surfaces": {"CoSi₂(111)": {"cell": "1.10 nm², 81 atoms before the gas, 3×3 k-points and 510 eV", "whole_molecule": {"held_by": "1 bond between its N and the face's Si", "shortest_distances_Å": {"its N to the face's Si": 2.08}, "its_most_stretched_bond": "Si–N, by 7%", "bader_charge_of_the_bound_molecule_e": -0.04, "binding_energy_eV": {"r²SCAN+rVV10": -1.11, "rev-vdW-DF2": -0.92, "optB88-vdW": -0.97, "spread": "0.19 eV (17%)"}, "vibrations": "calculated", "desorption": {"log10_prefactor_per_second_at_250_C": 19.1, "log10_rate_constant_per_second": {"r²SCAN+rVV10": [9.6, 11.1], "rev-vdW-DF2": [9.7, 12.7], "optB88-vdW": [9.0, 10.9, 12.2]}}}, "fastest_reaction_by_r²SCAN+rVV10_at_250_C": {"equation": "SiMe₃(NMe₂) → C₅H₁₄NSi* + H*, by C–H scission", "doubts": ["Some of these results are doubtful; see the notes after them."], "sort": "scission of one of its C–H bonds", "lengths_at_its_top_Å": {"C–H, parting": 1.72}, "bader_charge_of_the_gas's_atoms_at_its_end_e": -0.78, "vibrations": "calculated", "log10_prefactor_per_second_at_250_C": 14.9, "notes_on_the_results": {"doubts": ["By r²SCAN+rVV10 at 250 °C its H could return within a second, so its rate holds only if that H is carried off."]}}, "other_reactions": [{"equation": "SiMe₃(NMe₂) → SiMe₃* + NMe₂*", "notes_on_the_results": {"doubts": ["At 250 °C its product mostly falls back."]}}]}, "SiO₂": {"whole_molecule": {"held_by": "1 hydrogen bond between its N and the face's H", "shortest_distances_Å": {"its N to the face's H": 1.61}, "its_most_stretched_bond": "Si–N, by 3%", "bader_charge_of_the_bound_molecule_e": 0.12, "binding_energy_eV": {"r²SCAN+rVV10": -1.08, "rev-vdW-DF2": -1.06, "optB88-vdW": -1.3, "HSE06-D3(BJ)": -1.18, "ωB97M-V": -1.06, "spread": "0.24 eV (22%)"}, "vibrations": "calculated", "desorption": {"log10_prefactor_per_second_at_250_C": 18.4, "log10_rate_constant_per_second": {"r²SCAN+rVV10": [6.5, 8.8, 10.3], "rev-vdW-DF2": [6.8, 9.0, 10.5], "optB88-vdW": [4.0, 6.7, 8.6], "HSE06-D3(BJ)": [5.4, 7.9, 9.6], "ωB97M-V": [6.9, 9.1, 10.6], "spread": [2.9, 2.4, 2.0]}}}, "fastest_reaction_by_r²SCAN+rVV10_at_250_C": {"equation": "O–H* + SiMe₃(NMe₂) → O–SiMe₃* + HNMe₂", "doubts": ["Some of these results are doubtful; see the notes after them."], "sort": "exchange of its NMe₂ with the face's O–H", "lengths_at_its_top_Å": {"O–H, parting": 2.16, "H–N, forming": 1.02, "Si–O, forming": 1.93}, "reaction_energy_with_the_by_product_in_the_gas_eV": {"r²SCAN+rVV10": -0.99, "rev-vdW-DF2": -0.92, "optB88-vdW": -1.02, "HSE06-D3(BJ)": -1.01, "ωB97M-V": -1.0, "spread": "0.10 eV (10%)"}, "desorption_barrier_of_the_by_product_eV": {"r²SCAN+rVV10": 0.51, "rev-vdW-DF2": 0.47, "optB88-vdW": 0.66, "HSE06-D3(BJ)": 0.54, "ωB97M-V": 0.54, "spread": "0.19 eV (37%)"}, "vibrations": "calculated", "log10_prefactor_per_second_at_250_C": 12.1, "notes_on_the_results": {"doubts": ["An approximate top stands in for its transition state, so its rate is rough.", "Its top is a saddle that a separate search of ours found, and wasn't converged again here."]}}}}, "inhibitor_layers": {"CoSi₂(111)": {"form": "a layer of SiC₅H₁₄N and H from SiMe₃(NMe₂), held by C–Si bonds (SiMe₃(NMe₂) → SiC₅H₁₄N* + H*)", "molecules_in_the_cell": 3, "molecules_per_nm2": 2.7, "height_Å": 6.5, "bonds_to_the_face": {"C–Si": {"for_each_molecule": 1.0, "mean_Å": 1.98}}, "share_of_the_face_hidden_from_above": 0.93, "widest_opening_from_above_Å": 1.3, "energy_of_adding_the_first_eV": {"r²SCAN+rVV10": -1.15, "rev-vdW-DF2": -0.9, "optB88-vdW": -0.94, "spread": "0.25 eV (22%)"}, "loss_by_heat": {"equation": "C₅H₁₄NSi* → CH₃* + C₄H₁₁NSi*", "doubts": ["Only the scission of one of each molecule's Si–C bonds was searched. Its other bonds may part far sooner.", "Some of these results are doubtful; see the notes after them."], "reaction_energy_eV": {"rev-vdW-DF2": 0.39, "optB88-vdW": 0.48}, "vibrations": "calculated and estimated", "log10_rate_of_crossing_its_top_per_molecule_per_second": {"r²SCAN+rVV10": [-16.5, -10.9, -7.1], "rev-vdW-DF2": [-16.2, -10.7, -6.9], "optB88-vdW": [-18.0, -12.1, -8.1], "spread": [1.8, 1.4, 1.2]}, "notes_on_the_results": {"doubts": ["In C₅H₁₄NSi* → CH₃* + C₄H₁₁NSi* nothing was followed to the gas. Its products lie where the path ended, which may be far above their lowest places. So the molecule may decompose nearly as fast as it crosses that top."]}}}, "SiO₂": {"form": "a layer of SiC₃H₉ from SiMe₃(NMe₂), held by Si–O bonds, in place of some of the face's H (SiMe₃(NMe₂) + H* → SiC₃H₉* + C₂H₇N)", "molecules_in_the_cell": 4, "molecules_per_nm2": 2.8, "height_Å": 3.1, "bonds_to_the_face": {"Si–O": {"for_each_molecule": 1.0, "mean_Å": 1.67}}, "share_of_the_face_hidden_from_above": 0.79, "widest_opening_from_above_Å": 3.2, "widest_opening_with_one_missing_Å": 5.1, "face's_protons_left_in_the_cell": {"O–H": 2}, "energy_of_adding_the_first_eV": {"r²SCAN+rVV10": -1.06, "rev-vdW-DF2": -0.97, "optB88-vdW": -1.11, "HSE06-D3(BJ)": -1.12, "ωB97M-V": -1.06, "spread": "0.15 eV (14%)"}, "loss_by_heat": {"equation": "C₃H₉OSi* + H* → C₃H₁₀OSi", "doubts": ["Some of these results are doubtful; see the notes after them."], "reaction_energy_with_the_by_product_in_the_gas_eV": {"r²SCAN+rVV10": 2.16, "rev-vdW-DF2": 1.95, "optB88-vdW": 2.21, "HSE06-D3(BJ)": 2.31, "ωB97M-V": 2.17, "spread": "0.36 eV (17%)"}, "vibrations": "calculated and estimated", "log10_rate_per_molecule_per_second": {"r²SCAN+rVV10": [-5.6, -1.4, 1.1], "rev-vdW-DF2": [-3.7, -0.4, 1.9], "optB88-vdW": [-6.0, -1.5, 1.2], "HSE06-D3(BJ)": [-7.2, -2.5, 0.2], "ωB97M-V": [-5.7, -1.7, 0.8], "spread": [3.5, 2.1, 1.7]}, "notes_on_the_results": {"doubts": ["Its top has no imaginary vibration among the atoms that were moved, so it's very flat, or needs more of the face to move.", "A path with a saddle 0.28 eV lower was passed over, for its poorer product or its other stages.", "The step C₃H₉OSi* + H* → C₃H₁₀OSi uses up a cell's 2 remaining acidic H, so by itself it can take at most 2 of its 4 molecules, and only thins the layer.", "The layer is crowded, in that its weakest molecule gains 0.4 eV less than a lone one in r²SCAN+rVV10. Any one molecule's loss can relieve that, so a fast loss may only thin the layer."]}}, "loss_by_H₂": {"equation": "C₃H₉Si* + H₂ → C₃H₁₀Si + H*", "doubts": ["Some of these results are doubtful; see the notes after them."], "reaction_energy_with_the_by_product_in_the_gas_eV": {"rev-vdW-DF2": 1.13, "optB88-vdW": 1.4, "HSE06-D3(BJ)": 1.21, "ωB97M-V": 1.29}, "vibrations": "calculated", "log10_rate_per_molecule_per_second": {"rev-vdW-DF2": [-24.9, -19.4, -15.7], "optB88-vdW": [-25.6, -20.0, -16.1], "HSE06-D3(BJ)": [-25.7, -16.2], "ωB97M-V": [-27.4, -21.4, -17.4]}, "notes_on_the_results": {"doubts": ["The layer is crowded, in that its weakest molecule gains 0.4 eV less than a lone one in r²SCAN+rVV10. Any one molecule's loss can relieve that, so a fast loss may only thin the layer."]}}}}, "precursor_on_a_full_layer": {"CoSi₂(111)": {"cell": "1.10 nm², with 147 atoms in the slab and its layer, 3×3 k-points and a cutoff of 540 eV", "whole_molecule": {"held_by": "no bond or hydrogen bond, going by distances", "shortest_distances_Å": {"its H to an inhibitor's H": 2.24}, "height_of_its_Ru_above_the_undisturbed_layer's_highest_heavy_atom_Å": 2.3, "bader_charge_of_the_bound_molecule_e": -0.01, "binding_energy_eV": {"r²SCAN+rVV10": -0.49, "rev-vdW-DF2": -0.43, "optB88-vdW": -0.66, "spread": "0.23 eV (47%)"}, "vibrations": "estimated", "desorption": {"log10_rate_constant_per_second": {"r²SCAN+rVV10": ["at once", "at once", "at once"], "rev-vdW-DF2": ["at once", "at once", "at once"], "optB88-vdW": [11.0, 12.2, 13.1]}}}}, "SiO₂": {"note": "These take the layer as given, though r²SCAN+rVV10 doesn't show it to stay at 350 °C.", "not_searched": ["No attack on the inhibitor was searched, since none of the usual sorts suits it and this precursor."], "whole_molecule": {"held_by": "no bond or hydrogen bond, going by distances", "shortest_distances_Å": {"its O to the face's Si": 3.42}, "height_of_its_Ru_above_the_undisturbed_layer's_highest_heavy_atom_Å": 1.5, "bader_charge_of_the_bound_molecule_e": -0.02, "binding_energy_eV": {"r²SCAN+rVV10": -0.53, "rev-vdW-DF2": -0.45, "optB88-vdW": -0.72, "HSE06-D3(BJ)": -0.57, "ωB97M-V": -0.59, "spread": "0.27 eV (51%)"}, "vibrations": "estimated", "desorption": {"log10_rate_constant_per_second": {"r²SCAN+rVV10": [12.6, "at once", "at once"], "rev-vdW-DF2": ["at once", "at once", "at once"], "optB88-vdW": [10.3, 11.7, 12.6], "HSE06-D3(BJ)": [12.1, "at once", "at once"], "ωB97M-V": [11.8, 12.9, "at once"]}}}, "other_reactions": [{"equation": "O–H* + Ru(tmm)(CO)₃ → O–Ru(CO)₃(tmm·H)*", "doubts": ["Some of these results are doubtful; see the notes after them."], "r²SCAN+rVV10": {"reaction_energy_eV": 1.49}, "notes_on_the_results": {"doubts": ["At 250 °C its product mostly falls back.", "Its saddle wasn't followed down to the reactants and the products."]}}]}}, "precursor_on_a_layer_with_one_molecule_missing": {"CoSi₂(111)": {"cell": "1.10 nm², with 125 atoms in the slab and its layer, 3×3 k-points and a cutoff of 540 eV", "whole_molecule": {"held_by": "no bond or hydrogen bond, going by distances", "shortest_distances_Å": {"its H to an inhibitor's H": 2.09}, "height_of_its_Ru_above_the_undisturbed_layer's_highest_heavy_atom_Å": -0.5, "bader_charge_of_the_bound_molecule_e": -0.05, "binding_energy_eV": {"r²SCAN+rVV10": -0.7, "rev-vdW-DF2": -0.65, "optB88-vdW": -0.97, "spread": "0.32 eV (46%)"}, "vibrations": "estimated", "desorption": {"log10_prefactor_per_second_at_250_C": 17.6, "log10_rate_constant_per_second": {"r²SCAN+rVV10": [10.5, 11.9, 12.8], "rev-vdW-DF2": [12.4, "at once"], "optB88-vdW": [9.3, 10.6]}}}}, "SiO₂": {"note": "These take the layer as given, though r²SCAN+rVV10 doesn't show it to stay at 350 °C.", "not_searched": ["No attack on the inhibitor was searched, since none of the usual sorts suits it and this precursor."], "whole_molecule": {"held_by": "no bond or hydrogen bond, going by distances", "shortest_distances_Å": {"its H to the face's Si": 3.04}, "height_of_its_Ru_above_the_undisturbed_layer's_highest_heavy_atom_Å": 0.5, "bader_charge_of_the_bound_molecule_e": -0.01, "binding_energy_eV": {"r²SCAN+rVV10": -0.66, "rev-vdW-DF2": -0.52, "optB88-vdW": -0.85, "HSE06-D3(BJ)": -0.64, "ωB97M-V": -0.72, "spread": "0.33 eV (50%)"}, "vibrations": "estimated", "desorption": {"log10_prefactor_per_second_at_250_C": 17.6, "log10_rate_constant_per_second": {"r²SCAN+rVV10": [11.0, "at once"], "rev-vdW-DF2": [12.6, "at once", "at once"], "optB88-vdW": [8.8, 10.5, 11.6], "HSE06-D3(BJ)": [12.4, "at once"], "ωB97M-V": [10.4, 11.8, 12.7]}}}, "fastest_reaction_by_r²SCAN+rVV10_at_250_C": {"equation": "O–H* + Ru(tmm)(CO)₃ → O–Ru(CO)₃(tmm·H)*", "doubts": ["Some of these results are doubtful; see the notes after them."], "sort": "addition of the face's O–H to its tmm ligand and its Ru", "lengths_at_its_top_Å": {"O–H, parting": 1.6, "H–C, forming": 1.22, "Ru–O, forming": 3.1}, "reaction_energy_eV": {"rev-vdW-DF2": 0.03, "optB88-vdW": -0.38, "HSE06-D3(BJ)": -0.05, "ωB97M-V": -0.35}, "vibrations": "estimated", "log10_prefactor_per_second_at_250_C": 12.5, "notes_on_the_results": {"doubts": ["By r²SCAN+rVV10 at 250 °C its product mostly falls back, so its rate rests on the assumed further step, and would be higher if that is quicker."]}}, "other_reactions": [{"equation": "Ru(tmm)(CO)₃ → Ru(tmm)(CO)₂* + CO", "r²SCAN+rVV10": {"reaction_energy_with_the_by_product_in_the_gas_eV": 1.1}}]}}}